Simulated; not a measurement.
{"formula": "Fe6Pd5Au", "space_group": "Immm", "property": "Mössbauer parameters", "of": {"nucleus": "197Au"}, "method": {"name": "r²SCAN", "program": "dft", "known_error": "Those of linear gold(I) were 11 to 38% too small, and those of square-planar gold(III) up to 1.9 mm/s off, most of all where the measured one is near zero. These runs use the DFT code's usual PAW data, as the ground state did."}, "notes": ["The hyperfine field rests on the calculated magnetic order, leaves out its orbital and dipolar parts, which can be as large, and isn't given as a value. It has hardly been tested at this nucleus, and may be several times off.", "Spin–orbit coupling is left out, which can move the gradients at and beside Au. In our tests it moved some heavy elements' by next to nothing, and Bi's in Bi₂Se₃ by over half.", "The gradients are those of the magnetic state, whose order, uneven filling of the orbitals or slight distortion can give a site a gradient or an asymmetry that the structure's symmetry forbids.", "The line was fitted to shifts from −1.47 to +2.45 mm/s, so one outside that range may be further off.", "The remaining notes are on the crystal's structure and ground state.", "r²SCAN puts the magnetic metals Cr, Fe and Co too low in energy beside many of their compounds, so one that has been made can seem unstable, most of all where that element is among its competing phases.", "r²SCAN can give a metal moments that are too large, or that the real one lacks, and can choose the wrong order."], "structure": {"cell": {"a": 3.828, "b": 7.589, "c": 11.476}, "sites": [["Fe", "4g", 0, 0.2448, 0], ["Fe", "8l", 0, 0.2526, 0.3319], ["Pd", "2b", 0, 0.5, 0.5], ["Pd", "4i", 0, 0, 0.1673], ["Pd", "4j", 0.5, 0, 0.3329], ["Au", "2c", 0.5, 0.5, 0]], "relaxed_in": "r²SCAN", "starting_structure": "a calculated one from the Alexandria database"}, "values": {"sites": {"Au": {"isomer_shift_mm_per_s": null, "quadrupole_splitting_mm_per_s": 0.52, "Vzz_1e21_V_per_m2": 4.91, "asymmetry": 0.16, "Vzz_axis": "along b", "contact_hyperfine_field_T": null}}}, "ground_state": {"method": "r²SCAN", "program": "dft", "energy_above_hull_meV_per_atom": 29, "magnetic_order": "ferromagnetic"}, "notes_on_the_results": {"notes": ["The parameters are for atoms at rest. Velocities are for the γ ray of 77.3 keV. The splitting has the sign of eQVzz, for the ground level's tabulated quadrupole moment Q of +547 mb (Stone, IAEA, INDC(NDS)-0833, 2021).", "At Au the isomer shift comes out as +3.36 mm/s.", "At Au, a coarser mesh of k-points changes the quadrupole splitting by 0.03 mm/s.", "At Au the calculation gives a contact hyperfine field of −123.9 T, counted as positive along the crystal's net spin moment.", "By Löwdin's projections in the DFT code, Au's d orbitals hold 9.63 electrons, and dxy + dx²−y² − (dxz + dyz)/2 − dz² is +0.01, with z along the axis of Vzz. These counts move charge from anions to cations, so they compare only between sites with like neighbours, and to about 0.03 electron. A positive imbalance makes Vzz more positive, but uneven p orbitals, which aren't counted, often outweigh it.", "The isomer shift is against a source in Pt, from the density at the nucleus by a straight line that is fitted to the measured shifts of 12 sites. It misses those by nearly a fifth of their range, so the shift isn't given as a value."]}, "run_times": {"this_property": ["r²SCAN single point with electric field gradients (12 atoms, 1,152 k-points, spin-polarised): 2.3 min on 16 vCPUs (Intel Xeon).", "r²SCAN single point with electric field gradients on a coarser k-mesh as a check (12 atoms, 540 k-points, spin-polarised): 2.0 min on 4 vCPUs (Intel Xeon).", "r²SCAN single point (12 atoms, 540 k-points, spin-polarised): 41 s on 16 vCPUs (AMD EPYC).", "Together these used 56 vCPU-minutes."]}}